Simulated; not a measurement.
{"formula": "HgCd4Se5", "space_group": "P3m1", "property": "spontaneous polarisation and its reversal", "method": {"name": "r²SCAN+rVV10, with a search for a non-polar structure from which the Berry phase could be followed, at 0 K", "program": "The DFT code, with our own scripts for that search", "known_error": "In our tests on eight crystals a second program repeated the reference's energy within about 4 meV per atom, but those references all had sound paths to their crystals, and lay less than 200 meV per atom above them."}, "notes": ["The reference was relaxed with its symmetry held, and is given with its own axes, origin and order of sites.", "The search went on to far references, which take a large shear, or a shift of over 1.2 Å for some atom or 0.56 Å as a root mean square.", "Of four far references that were found, DFT was given only the one that a learned potential, PET-OMat, chose after relaxing each itself. No value here is the potential's.", "References were sought only in the crystal's primitive cell. An antipolar order that needs a larger cell wasn't tried, and could lie far lower, even below the crystal.", "The values leave out spin–orbit coupling."], "caution": "Some of these results are doubtful; see the notes after them.", "values": {"spontaneous_polarisation_μC_per_cm2": null, "switching_barrier_upper_bound_meV_per_atom": null, "polar_well_depth_upper_bound_meV_per_atom": null, "ideal_switching_field_upper_bound_MV_per_cm": null, "reference_energy_above_the_crystal_meV_per_atom": 91.2, "reference_structure": {"space_group": "P-6m2", "cell": {"a": 4.572, "c": 30.164}, "sites": [["Hg", "2g", 0, 0, 0.3991], ["Cd", "1a", 0, 0, 0], ["Cd", "1d", "1/3", "2/3", 0.5], ["Cd", "2g", 0, 0, 0.1984], ["Cd", "2h", "1/3", "2/3", 0.0986], ["Cd", "2h", "1/3", "2/3", 0.2956], ["Se", "1b", 0, 0, 0.5], ["Se", "1c", "1/3", "2/3", 0], ["Se", "2g", 0, 0, 0.0989], ["Se", "2g", 0, 0, 0.2961], ["Se", "2h", "1/3", "2/3", 0.1974], ["Se", "2h", "1/3", "2/3", 0.3983]]}}, "structure": {"cell": {"a": 4.322, "c": 35.27}, "sites": [["Hg", "1a", 0, 0, 0], ["Hg", "1a", 0, 0, 0.2008], ["Cd", "1a", 0, 0, 0.4006], ["Cd", "1a", 0, 0, 0.6], ["Cd", "1a", 0, 0, 0.7995], ["Cd", "1b", "1/3", "2/3", 0.0998], ["Cd", "1b", "1/3", "2/3", 0.3008], ["Cd", "1b", "1/3", "2/3", 0.5003], ["Cd", "1b", "1/3", "2/3", 0.6997], ["Cd", "1b", "1/3", "2/3", 0.8991], ["Se", "1a", 0, 0, 0.0755], ["Se", "1a", 0, 0, 0.2763], ["Se", "1a", 0, 0, 0.4756], ["Se", "1a", 0, 0, 0.6751], ["Se", "1a", 0, 0, 0.8745], ["Se", "1b", "1/3", "2/3", 0.175], ["Se", "1b", "1/3", "2/3", 0.3759], ["Se", "1b", "1/3", "2/3", 0.5753], ["Se", "1b", "1/3", "2/3", 0.7748], ["Se", "1b", "1/3", "2/3", 0.9742]], "relaxed_in": "r²SCAN+rVV10", "starting_structure": "a calculated one from the Materials Project"}, "ground_state": {"method": "r²SCAN+rVV10", "program": "dft", "energy_above_hull_meV_per_atom": 7, "magnetic_order": "none"}, "notes_on_the_results": {"notes": ["No polarisation or barrier is given. The reference is a non-polar structure halfway to the reversed crystal, but it has no gap, or one under 0.15 eV, in r²SCAN+rVV10 (whose gaps are usually too narrow). Each atom is taken straight to a nearby place of its kind in the reversed copy, so routes on which a group turns far, and most on which layers slide, aren't tried.", "With no path to it, a reference this high says little of how firmly the crystal is polar, and no depth is given for the polar well.", "A far one, in space group P4/mmm, lies 65.4 meV per atom above the crystal. It gives no polarisation, since it has no gap, or one under 0.15 eV, in r²SCAN+rVV10 (whose gaps are usually too narrow).", "The remaining notes are on the crystal's structure and ground state.", "The ground state's band edges weren't searched for again with spin–orbit coupling, so its gap with that may be too wide.", "In r²SCAN+rVV10, a gap as narrow as this crystal's is often half the real one, or less."]}, "run_times": {"this_property": ["r²SCAN+rVV10 relaxation, 6 runs (20 atoms): from 30 s (49 k-points, 9 steps) to 45 s (49 k-points, 11 steps) on 16 vCPUs (AMD EPYC), summing to 3.8 min.", "The learned potential PET-OMat, screening of polarisation-switching paths (20 atoms, 4 paths): 68 s on 4 vCPUs (AMD EPYC).", "Together these used 65 vCPU-minutes."]}}